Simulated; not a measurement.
{"formula": "Tb3Cu3Sb4", "space_group": "I-43d", "property": "point defect", "of": {"defect": "Mg on Cu's site"}, "method": {"name": "HSE06 supercell at one k-point, with the atoms held where r²SCAN left them after a search in PBEsol, and corrected for its size", "program": "VASP 6.6.1, with our DFT code for the band gap and the permittivities, and pydefect 0.10.1 for the correction"}, "notes": ["Only the nearest neighbours are listed, so longer bonds may be left out.", "A shallow level's depth isn't the hybrid's own, since the model takes its mass and permittivity from the study in r²SCAN.", "The remaining notes are on the crystal's structure and ground state.", "Tb is calculated as trivalent, with its 4f electrons held in the core, so their moment and levels are left out. Its PAW file is pslibrary's, regenerated with an added f projector that was set by agreement with VASP.", "With spin–orbit coupling a gap in r²SCAN is usually too narrow, so it needn't be nearer the real one than the gap without.", "The ground state's values with spin–orbit coupling are our DFT code's without it, plus the changes that VASP finds in r²SCAN, since our DFT code can't add it with our PAW files that hold 4f electrons in the core."], "caution": "Some of these results are doubtful; see the notes after them.", "values": {"host_band_gap_eV": 0.58, "stable_charges": [1, 0], "further_charges_may_be_stable": true, "transition_levels": [{"charges": "+1/0", "above_valence_band_eV": 0.58, "below_conduction_band_eV": 0.0, "kind": "shallow donor"}]}, "structure": {"cell": {"a": 9.564}, "sites": [["Tb", "12a", 0.375, 0, 0.25], ["Cu", "12b", 0.875, 0, 0.25], ["Sb", "16c", 0.0787, 0.0787, 0.0787]], "relaxed_in": "r²SCAN", "starting_structure": "a calculated one from the Materials Project"}, "ground_state": {"method": "r²SCAN", "program": "our DFT code", "energy_above_hull_meV_per_atom": 0, "magnetic_order_without_4f_moments": "none"}, "notes_on_the_results": {"notes": ["Charges from +1 to −1 were calculated, in a supercell of 60 atoms whose images lie 9.6 Å apart. There, at one mean-value k-point, away from Γ, VASP relaxed ten defect structures with PBEsol, and then, with r²SCAN, the best at each charge that the defect held. A relaxation stops, often at its first step in the second functional, once it is predicted to gain under 4 meV more in the first or 8 meV in the second, and that gain is counted. One that runs out of steps may have up to 50 meV left. The size correction (after Kumagai and Oba) uses a static permittivity of 27, from our DFT code's perturbation theory with r²SCAN. That functional gives this crystal a direct gap of only 0.46 eV, so the permittivity is a rough one, from a coarse k-mesh that avoids the points of high symmetry.", "VASP then ran HSE06 on two of the defect's structures and on the perfect cell, with the atoms held. Those are the states that were stable in r²SCAN or might become so, and the hybrid hasn't tested any other charge. The valence-band top is the perfect cell's highest level, moved by r²SCAN's step from its k-point to the true top, and the gap of 0.6 eV is HSE06's by our DFT code. These values leave out spin–orbit coupling, which narrows the ground state's gap by 0.10 eV. The 4f electrons of Tb are held in the core, so any band edge, level or trapping that they would bring is left out.", "As the Fermi level rises through the gap, the defect's charge goes from +1 to 0. (+1/0) is shallow: no deeper state of its electron was found, and a hydrogen-like model with a calculated band mass of 0.27 free-electron masses binds it by under 0.01 eV. No negative state was found to be stable in the gap.", "Counting from the valence-band top, the study from r²SCAN's energies, in the same gap, has (+1/0) shallow, under 0.01 eV from the conduction-band bottom by a hydrogen-like model.", "At a charge of +1, it has 4 Sb at 2.73 Å and 4 Tb at 3.07 to 3.10 Å, where Cu had 4 Sb at 2.65 Å and 4 Tb at 2.93 Å.", "In HSE06 some of the charge is in a band at a charge of 0, so that state is left out.", "At a charge of −1 the extra electrons spread widely from each of the search's usual starting structures that settled in PBEsol, whose conduction band lies too low. So four distorted starting structures were relaxed again at a k-point where that band lies 0.40 eV higher. None gave a settled structure with those electrons localised in the gap. A DX centre isn't ruled out.", "These further numbers aren't settled. A state at a charge of 0 isn't counted, since some of the charge is in a band. If it is counted, then by HSE06's own states, at +1 and 0, (+1/0) lies 0.39 eV inside the conduction band. The energy of so spread an electron depends on the cell. At its one k-point, the perfect crystal's lowest empty level lies 0.61 eV above the conduction-band bottom, and the electron gains up to 0.10 eV by exchange with itself.", "The remaining notes are on the crystal's structure and ground state.", "The ground state's band edges weren't searched for again with spin–orbit coupling, so its gap with that may be too wide.", "Without spin–orbit coupling, a narrow gap in r²SCAN of a compound of Sb, Te, Hg or Tl can be too wide as well as too narrow."], "on_the_method": {"known_error": "Twenty donors' levels were 0.13 eV from measured ones on average, but the eight deeper than 0.1 eV were 0.3 off and the worst 1.2."}}, "run_times": {"this_property": ["Our DFT code, r²SCAN single point (20 atoms, 3×3×3 k-mesh): 27 s on 4 vCPUs (Intel Xeon).", "Our DFT code, HSE06 single point with band energies (20 atoms, 32 k-points, bands at 1 k-point): 5.8 min on 16 vCPUs (Intel Xeon).", "Our DFT code, r²SCAN single point with band energies (20 atoms, 4×4×4 k-mesh, bands at 4 k-points): 62 s on 4 vCPUs (Intel Xeon).", "Our DFT code, r²SCAN DFPT permittivity and Born charges with their ground state (20 atoms, 3×3×3 k-mesh): 4.4 min on 16 vCPUs (AMD EPYC).", "Our DFT code, r²SCAN DFPT Γ-point phonons with their ground state (20 atoms, 3×3×3 k-mesh): 13 min on 16 vCPUs (AMD EPYC).", "pydefect, finite-size charge corrections, 10 runs: 2 to 3 s each on 4 vCPUs, summing to 21 s.", "Its runs, timed or not, include those on the perfect crystal, and the semilocal search for the defect's structures."]}}